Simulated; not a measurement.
{"series": "TiHBr3*, on the clean faces of conductors", "what_changes": "the face", "about": "These values are gathered from the members' own records, and the series may have further members that aren't given here. A pair of members is compared in the methods that have both. The methods disagree on it if two put it in opposite orders, each by more than any stated margin, and it's otherwise too close to tell if one is within that margin. Signs are counted likewise. A percentage is null where the mean size is within the margin. Agreement between methods doesn't show that they're right.", "quantities": [{"quantity": "the energy of Ti(solid) + 3 HBr(g) → TiHBr3* + H2(g), in eV", "methods_and_checks": ["Plane-wave PAW DFT. rev-vdW-DF2 made the structures and vibrations, from starts that learned potentials proposed, and r²SCAN+rVV10, optB88-vdW and RPBE are single points on those structures. optB88-vdW is close kin to rev-vdW-DF2, so their agreement shows little, and RPBE has no dispersion, so it binds large fragments too weakly. A star marks what is adsorbed. Each fragment is alone in its cell on a clean face, where a film that grows is crowded and rough. Energies are electronic, with no zero-point energy unless they say so. Against 9 binding energies of H, O and small molecules on Ru, Rh and Ir, derived from measurements, the mean absolute error was 0.33 eV (29% of the mean size) in rev-vdW-DF2, 0.49 (43%) in r²SCAN+rVV10, 0.33 (29%) in optB88-vdW and 0.29 (25%) in RPBE. In rev-vdW-DF2, all of them were too strong. RPBE's error is mostly that of NH₃ and two alkanes, which it binds too weakly or not at all. In rev-vdW-DF2, 7 differences between them of over 0.2 eV (0.61 on average) were 25% off, and 100% had the right sign. So rev-vdW-DF2 missed our pass mark (0.2 eV and 25%, with differences under 50% off and 85% right in sign). Trends between faces are barely tested. No measured case had a halogen, a precursor or a large ligand, or was on Mo or a compound. In all 26 whole reactions that were checked against tabulated enthalpies (of metal halides, carbonyls and RuO₄), all four methods put the way from the gaseous precursor to the film too far uphill, by a mean 1.6 to 1.9 eV a molecule (47% to 57% of the mean size). Their spread doesn't show this error, and how it's shared among the steps is unknown."], "members": [{"member": "Al₃Ti(110)", "rev-vdW-DF2": -5.97, "r²SCAN+rVV10": -6.35, "optB88-vdW": -6.2, "RPBE": -4.85}, {"member": "γ-TiAl(110)", "rev-vdW-DF2": -6.09, "r²SCAN+rVV10": -6.52, "optB88-vdW": -6.33, "RPBE": -5.05}], "agreement": {"margin": 0.05, "all methods but RPBE": {"on_each_member's_sign": {"agree": 2, "disagree": 0}, "on_each_pair's_order": {"agree": 1, "disagree": 0}}, "all methods": {"on_each_member's_sign": {"agree": 2, "disagree": 0}, "on_each_pair's_order": {"agree": 1, "disagree": 0}}, "r²SCAN+rVV10 against rev-vdW-DF2": {"on_each_member's_sign": {"agree": 2, "disagree": 0}, "on_each_pair's_order": {"agree": 1, "disagree": 0}, "mean_difference": -0.405, "mean_absolute_difference_as_percent_of_the_mean_size": 6.7, "mean_absolute_difference_in_changes_between_members_as_percent_of_their_mean_size": 41.7}, "optB88-vdW against rev-vdW-DF2": {"on_each_member's_sign": {"agree": 2, "disagree": 0}, "on_each_pair's_order": {"agree": 1, "disagree": 0}, "mean_difference": -0.235, "mean_absolute_difference_as_percent_of_the_mean_size": 3.9, "mean_absolute_difference_in_changes_between_members_as_percent_of_their_mean_size": 8.3}, "RPBE against rev-vdW-DF2": {"on_each_member's_sign": {"agree": 2, "disagree": 0}, "on_each_pair's_order": {"agree": 1, "disagree": 0}, "mean_difference": 1.08, "mean_absolute_difference_as_percent_of_the_mean_size": 17.9, "mean_absolute_difference_in_changes_between_members_as_percent_of_their_mean_size": 66.7}}}]}